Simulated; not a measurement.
{"film": "borosilicate glass with four B to 15 Si", "guest": "Mn", "charge": "0", "method": "Plane-wave PAW DFT in our DFT code, at Γ, in fixed periodic cells with one added atom of the guest. Many starts were proposed by a learned potential, and r²SCAN found every structure here, with a cutoff of 330 eV, coarse grids and a held total spin. Energies are single points at those structures, with a free spin and the program's search for lower electronic states, in r²SCAN, r²SCAN+rVV10 and PBEsol at 570 eV, and in HSE06 and DD-PBE0 at 510 eV. (The cutoffs are smooth, and the program's warnings quote their upper ends, 10% higher.) Another method may prefer another site, spin or path than r²SCAN's. DD-PBE0 is PBE0 with 1/ε∞ of exact exchange, here 0.47. A full shell with a wide gap was tested for a magnetic state only in r²SCAN. There is no spin–orbit coupling, and no thermal or zero-point term. A cell's highest filled and lowest empty Kohn–Sham levels are given where they lie at the guest, shifted for its images, which can put them outside the gap.", "cells": "The film is modelled by 5 periodic cells, with no surface, which were chosen from 12 for a low energy and a wide gap. Each was built from chosen groups, with no dangling bond, by Wooten, Winer and Weaire's bond switching on our own rough springs, at a chosen 2.12 g/cm³, so its chemistry is assumed, and a deposited film has more defects. The learned potential PET-MAD-S 1.6 then relaxed each, with or without a brief anneal, and kept whichever of 40 or more local disturbances lowered it, and r²SCAN+rVV10 relaxed it to zero stress. This record uses 2 of them.", "check_against_measurements": "This film and charge haven't been checked. In the method's main check, which it missed, singly charged ions' barriers in SiO₂ and As₂Se₃ were about a quarter too low. Six looser comparisons were from 56% too low to 31% too high, and four disputed or doubtful measurements were missed by factors of 2 to 9.", "known_errors": "Cells' barriers scatter by a median 21% of their mean. A missed chain leaves a barrier too high, and a missed site too low. Searched twice as hard from another seed, 11 barriers under 2.8 eV moved by a mean of 7% (37% at worst). Higher ones are usually too high: 11 moved by a mean of 12% (39% at worst), mostly downwards. The RPA, at r²SCAN's structures, differed from 113 full shells' barriers by a mean of 4%, and VASP's r²SCAN from 14 barriers by 1%. In cells four times as large, 9 barriers at charge +1 moved by a mean of 1.4%, and 3 other saddles weren't found again. Real films have rarer and deeper traps, and other defects, than a few small cells do.", "film_alone": {"atoms_in_a_cell": {"Si": 30, "B": 8, "O": 72}, "density_g_per_cm3": 2.11, "r²SCAN_permittivity_at_Γ_as_a_median_of_three_cells": {"static": 3.62, "optical": 2.11}, "gap_at_Γ_eV": {"r²SCAN": 6.36, "r²SCAN+rVV10": 6.22, "PBEsol": 5.68, "HSE06": 7.48, "DD-PBE0": 10.54}}, "definitions": "A cell's barrier is the highest top on the lowest chain of hops found that takes the guest from its lowest site to a site at least 10 Å away, and counts from the lowest site. The search, in r²SCAN, pulled the guest from the low sites in many directions, ran elastic bands between some of them, converged the saddles that mattered, and relaxed to both sides of each. The other methods were run only at the first site and r²SCAN's one or two highest tops, so they can miss their own highest. It's that atom's own barrier, with no field and no other defect. The charge is the whole cell's, and the barrier has no correction for its images. The film's strain energy is that of its atoms as they stand, with the guest taken away, over the untouched film. Its lasting change compares the last site with the first, each emptied and relaxed. Two of the film's atoms count as bonded up to 0.33 Å over their covalent radii's sum, unless both are Si, Ge, B or P and they share two or more N, O or C neighbours. A bond is listed as broken or made only if their distance also changes by over 0.5 Å, and a metal's contacts with metals, Si or Ge aren't listed.", "this_charge's_mean_energy_over_the_stablest_at_mid-gap_eV": {"r²SCAN": 0.15, "HSE06": 0.51}, "mean_barrier_eV": {"PBEsol": 2.45, "HSE06": 2.79, "DD-PBE0": 3.0}, "methods_spread_percent_of_r²SCAN's": 21, "methods_agree_on_the_cells'_order": false, "rates": {"about": "log₁₀ of the rate a second of such a move, from each method's mean barrier, with an assumed prefactor of 10¹³ a second, no field, and the film and the charge unchanged. An error of 0.2 eV is 1.5 powers of ten at 400 °C.", "100 °C": {"r²SCAN": -23.1, "r²SCAN+rVV10": -22.7, "PBEsol": -20.1, "HSE06": -24.7, "DD-PBE0": -27.5, "r²SCAN's_slowest_and_fastest_cells": [-23.5, -22.7]}, "400 °C": {"r²SCAN": -7.0, "r²SCAN+rVV10": -6.8, "PBEsol": -5.3, "HSE06": -7.9, "DD-PBE0": -9.5, "r²SCAN's_slowest_and_fastest_cells": [-7.2, -6.8]}}, "by_cell": {"cell 1": {"search": "89 pulls and 4 bands met 65 sites and 6 converged saddles, in 6,171 force calls, of which the last 4,007 gained little or nothing.", "barrier_eV": {"r²SCAN+rVV10": 2.59, "PBEsol": 2.3, "HSE06": 2.85, "DD-PBE0": 3.1}, "r²SCAN": {"lowest_site": {"film's_bonds_changed": {"broken": {"Si–O": 1}}, "neighbours_Å": "O 1.89, O 2.25, Si 2.51, O 2.53", "guest's_Bader_charge_e": 1.2, "cell's_moment_μB": 5.0, "guest's_Hirshfeld_moment_μB": 4.65, "highest_filled_level": {"over_the_film's_valence_edge_eV": 2.48, "share_on_the_guest": 0.44}, "lowest_empty_level": {"over_the_film's_valence_edge_eV": 5.38, "share_on_the_guest": 0.82}, "film's_strain_energy_eV": 6.12, "atoms_within_3.6_Å_of_the_guest_xyz": "O -1.72 -0.11 0.78; O 1.05 -1.81 0.82; Si 0.49 1.78 -1.70; O 1.24 0.28 2.18; B -2.38 1.04 0.86; Si 1.77 -1.26 2.20; O -2.55 1.86 -0.26; B 0.85 -3.15 0.46; O -0.34 1.42 -3.10; O -0.36 -3.45 -0.03; O -0.05 2.47 2.53; O 2.09 1.97 -2.12"}, "highest_top": {"distance_from_the_lowest_site_Å": 5.7, "film's_bonds_changed_since_then": {"made": {"Si–O": 1}}, "neighbours_Å": "O 2.24, O 2.48, O 2.57", "guest's_Bader_charge_e": 0.59, "cell's_moment_μB": 5.0, "guest's_Hirshfeld_moment_μB": 4.67, "highest_filled_level": {"over_the_film's_valence_edge_eV": 4.4, "share_on_the_guest": 0.46}, "lowest_empty_level": {"over_the_film's_valence_edge_eV": 5.89, "share_on_the_guest": 0.61}, "film's_strain_energy_eV": 1.67, "atoms_within_3.6_Å_of_the_guest_xyz": "O 0.68 1.88 0.99; O -0.92 -1.45 -1.80; Si 1.95 1.66 -0.09; O -1.83 1.76 0.41; O 1.18 -2.51 -0.45; O -0.66 -2.60 0.97; Si -0.71 2.66 1.19; O 2.98 0.40 0.17; Si 0.46 -2.30 -1.91; B 0.66 -2.89 0.75; O -2.90 0.21 -1.48; Si -2.54 -1.33 -1.75; Si -2.72 1.74 -0.97; O 1.85 2.38 -1.58; O 1.52 -1.52 -2.80"}, "hops": [{"top_eV": 2.45, "top_is": "the highest point of a pull or a band, as no saddle converged", "neighbours_at_the_top_Å": "O 2.31, O 2.31, O 2.39, Si 2.53", "next_site_eV": 1.03, "neighbours_there_Å": "O 2.35, B 2.37", "guest_moves_Å": 2.5, "film's_largest_move_Å": 2.1, "lesser_sites_passed": 1}, {"top_eV": 1.37, "neighbours_at_the_top_Å": "O 2.17", "next_site_eV": 1.19, "neighbours_there_Å": "O 2.20, B 2.21, O 2.44", "guest_moves_Å": 2.3, "film's_largest_move_Å": 0.5}, {"neighbours_at_the_top_Å": "O 2.24, O 2.48, O 2.57", "next_site_eV": 2.19, "neighbours_there_Å": "O 2.22, O 2.32, O 2.33, Si 2.42", "guest_moves_Å": 5.1, "film's_largest_move_Å": 0.6}, {"top_eV": 2.45, "neighbours_at_the_top_Å": "O 2.33, O 2.61", "next_site_eV": 1.05, "neighbours_there_Å": "O 2.18, B 2.18", "guest_moves_Å": 3.7, "film's_largest_move_Å": 0.6}], "film's_bonds_changed_at_the_end": {"made": {"Si–O": 1}}, "lasting_change_in_the_film_eV": 0.0}}, "cell 2": {"search": "5 paths that a learned potential proposed, 112 pulls (6 of them drawing together atoms of the film that had lost a bond) and 5 bands met 85 sites and 12 converged saddles, in 8,373 force calls, of which the last 3,866 gained little or nothing.", "barrier_eV": {"r²SCAN+rVV10": 2.69, "PBEsol": 2.6, "HSE06": 2.73, "DD-PBE0": 2.89}, "r²SCAN": {"lowest_site": {"film's_bonds_changed": {"broken": {"Si–O": 2}, "made": {"Si–O": 1}}, "neighbours_Å": "O 1.96, O 2.26, Si 2.49, O 2.62", "guest's_Bader_charge_e": 1.21, "cell's_moment_μB": 5.0, "guest's_Hirshfeld_moment_μB": 4.65, "highest_filled_level": {"over_the_film's_valence_edge_eV": 2.33, "share_on_the_guest": 0.4}, "lowest_empty_level": {"over_the_film's_valence_edge_eV": 5.44, "share_on_the_guest": 0.8}, "film's_strain_energy_eV": 6.13, "atoms_within_3.6_Å_of_the_guest_xyz": "O -1.09 0.36 -1.58; O -0.92 -2.07 -0.02; Si 2.35 -0.24 0.78; O -0.68 -1.35 2.14; O -1.44 2.05 1.23; B -0.96 -2.41 1.32; O 0.24 2.58 -1.40; Si -1.18 1.92 -1.94; B -1.85 -2.11 -1.06; O -3.27 0.52 0.39; O 3.27 -0.68 -0.54; O -0.23 0.98 3.26; O 2.52 -1.43 1.92; Si -2.82 2.07 0.37; Si -0.57 2.39 2.55"}, "highest_top": {"distance_from_the_lowest_site_Å": 0.5, "film's_bonds_changed_since_then": {"broken": {"Si–O": 1}, "made": {"Si–O": 1}}, "neighbours_Å": "O 2.26, O 2.33, O 2.41, O 2.47, Si 2.49", "guest's_Bader_charge_e": 1.18, "cell's_moment_μB": 5.0, "guest's_Hirshfeld_moment_μB": 4.65, "lowest_empty_level": {"over_the_film's_valence_edge_eV": 4.87, "share_on_the_guest": 0.86}, "film's_strain_energy_eV": 7.21, "atoms_within_3.6_Å_of_the_guest_xyz": "O 0.05 1.43 -1.75; O -0.85 -1.37 1.68; O -1.51 1.66 0.88; O -0.90 -2.26 -0.42; Si 2.33 -0.73 0.47; B -1.08 -2.51 0.93; O -2.08 0.04 -2.26; Si -0.70 2.14 2.22; O -0.47 0.78 3.05; O 0.68 2.68 1.62; Si -1.49 1.54 -2.40; B -1.77 -2.42 -1.48; O 2.27 -1.95 1.57; Si -1.00 -0.74 3.19; O 3.02 -1.35 -0.91; Si -2.91 1.86 0.03; Si 1.48 1.83 -2.53; O 2.70 1.01 -1.94; O -3.45 0.35 -0.12; O 3.41 0.36 1.06"}, "hops": [{"neighbours_at_the_top_Å": "O 2.26, O 2.33, O 2.41, O 2.47, Si 2.49", "next_site_eV": 1.93, "neighbours_there_Å": "O 2.21, O 2.32, O 2.32, Si 2.45, O 2.57", "guest_moves_Å": 0.7, "film's_largest_move_Å": 1.9}, {"neighbours_at_the_top_Å": "O 2.34, O 2.35, O 2.36, Si 2.49", "next_site_eV": 1.19, "neighbours_there_Å": "B 2.30, O 2.39", "guest_moves_Å": 1.2, "film's_largest_move_Å": 1.7}, {"top_eV": 1.85, "neighbours_at_the_top_Å": "O 2.35", "next_site_eV": 1.03, "neighbours_there_Å": "O 1.90, B 2.12, O 2.17", "guest_moves_Å": 4.1, "film's_largest_move_Å": 1.2, "lesser_sites_passed": 2}, {"top_eV": 2.24, "neighbours_at_the_top_Å": "O 1.97, Si 2.54", "next_site_eV": 0.81, "neighbours_there_Å": "O 1.89, O 2.24, Si 2.45", "guest_moves_Å": 5.8, "film's_largest_move_Å": 1.5, "lesser_sites_passed": 5}, {"top_eV": 2.24, "neighbours_at_the_top_Å": "O 1.95, Si 2.53", "next_site_eV": 1.18, "neighbours_there_Å": "B 2.32, O 2.33", "guest_moves_Å": 1.4, "film's_largest_move_Å": 1.5}, {"top_eV": 1.81, "neighbours_at_the_top_Å": "O 2.15", "next_site_eV": 1.5, "neighbours_there_Å": "O 2.46", "guest_moves_Å": 4.6, "film's_largest_move_Å": 0.3, "lesser_sites_passed": 1}], "film's_bonds_changed_at_the_end": {"broken": {"Si–O": 1}, "made": {"Si–O": 2}}, "lasting_change_in_the_film_eV": -3.66}}}, "run_times": ["further relaxations at one charge, in r²SCAN at the searches' cutoff, in our DFT code, 2 runs (111 atoms): 216 to 270 s each on one H100.", "a stretch of the search for hops, in r²SCAN at the searches' cutoff, in our DFT code, 3 runs (111 atoms): 738 to 1,359 s each on one H100.", "single points in r²SCAN, with the search for lower states, in our DFT code, 7 runs (110 to 111 atoms): 86 to 564 s each on 8 vCPUs (AMD EPYC 9755).", "single points in r²SCAN, then r²SCAN+rVV10, then PBEsol, with the search for lower states, in our DFT code, 6 runs (111 atoms): 188 to 302 s each on 8 vCPUs (AMD EPYC 9755).", "single points in HSE06, then DD-PBE0, with the search for lower states, in our DFT code, 6 runs (111 atoms): 33 to 58 s each on one H100.", "relaxations of the film with the guest taken out, in r²SCAN at the searches' cutoff, in our DFT code, 2 runs (110 atoms): 319 to 376 s each on 4 vCPUs (AMD EPYC 9755).", "searches for saddles and their ends with a learned potential, and not DFT, 2 runs (111 atoms): 586 to 604 s each on one shared H100.", "saddles from proposed paths, in r²SCAN at the searches' cutoff, in our DFT code (111 atoms): 258 s on one H100."]}